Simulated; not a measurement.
{"title": "Diffusion of Ag through Ti, as an interstitial", "series": ["Ag in elemental metals, between the sites", "Guests in Ti, between the sites"], "method": "Plane-wave PAW DFT in our DFT code, in a neutral periodic cell of the ideal crystal, of fixed size, at 0 K, with no zero-point energy or spin–orbit coupling. The learned potential PET-OMat-S 1.0 proposed starting structures, and gives none of the values. r²SCAN relaxed them with quicker settings: a 2×2×2 k-mesh, a smearing of 0.2 eV, coarser grids, larger cores for a host's late metals, and plane waves that fade out around 390 eV. r²SCAN's energies are single points at those structures, on a 6×6×5 mesh (interpolated from a coarser one) with that cutoff at 450 eV and a search for lower electronic and magnetic states, and are extrapolated from a smearing of 0.1 eV to none. PBEsol, RPBE and optB86b-vdW gave single points on the coarse mesh, with spin only where r²SCAN has moments and with those structures stretched to each one's own lattice, and take r²SCAN's correction for the mesh.", "search": "The potential found 9 forms and tried 70 paths between them. r²SCAN then made 25 relaxations, screened the saddles that could matter by single points, and made 14 climbing-image elastic bands, from bent starts. No saddle's vibrations were calculated. The search lets the guest push out a host atom that stays near, but adds no other defect to the ideal crystal. This is diffusion through the perfect lattice, while in a real film grain boundaries are often much faster.", "definitions": "The migration barrier is the highest saddle of the lowest path found on which the guest can travel without end, over the defect's lowest form. The highest saddle over the guest's own element is the solution energy plus the barrier. The guest comes from face-centred cubic Ag. A relaxation volume is by how much the defect would swell the crystal at a fixed shape (which the bulk modulus also assumes), and directions are on the conventional cell's three axes.", "known_errors": "Against measurements, the main method's activation energies, by the lower of both routes, were 24% off on average (0.28 eV, and at worst 56% too low, for Ni in Zr) for 5 fast diffusers in Ti and Zr. Differences between guests in one host were off by 0.26 eV, which is 26% of their mean size, and 6 of the 6 over 0.3 eV had the right sign. That misses our mark for the values. The barrier wasn't checked apart from the other terms. In tests, a final mesh 1.6 times as dense moved 9 barriers by 0.01 eV on average (0.4% of their size, and 0.03 eV at most), and 21 vacancies' formation energies by 0.03 eV on average (1.4% of their size, and 0.13 eV at most). Cells of twice the size moved 14 barriers by 0.09 eV on average (3.0% of their size, and 0.39 eV at most), and 12 vacancies' formation energies by 0.07 eV on average (2.3% of their size, and 0.29 eV at most). VASP in our DFT code's place moved 7 barriers by 0.01 eV on average (0.3% of their size, and 0.02 eV at most), and 4 vacancies' formation energies by 0.01 eV on average (0.3% of their size, and 0.02 eV at most). The search can miss a lower path or form. Of 53 routes that a test searched again, twice as hard and with other potentials, 4 ended with a saddle or a resting form over 0.1 eV lower, and 2 with one that much higher, by up to 23% of the barrier. ", "host": {"name": "Ti", "structure": "hexagonal close-packed", "space_group": "P6_3/mmc (194)", "r²SCAN lattice constants, Å": [2.936, 2.936, 4.639], "r²SCAN bulk modulus, GPa": 117, "supercell": "96 sites, at least 11.74 Å from their images"}, "values": {"migration barrier, eV": {"r²SCAN": 0.63, "PBEsol": 0.72, "RPBE": 0.56, "optB86b-vdW": 0.68}, "solution energy, eV": {"r²SCAN": 2.77, "PBEsol": 2.49, "RPBE": 2.87, "optB86b-vdW": 2.57}, "highest saddle over the guest's own element, eV": {"r²SCAN": 3.4, "PBEsol": 3.21, "RPBE": 3.44, "optB86b-vdW": 3.25}, "highest saddle over the guest on a host's site, eV": {"r²SCAN": 3.07, "PBEsol": 3.03, "RPBE": 3.14, "optB86b-vdW": 3.03}, "directions": "That barrier is for travel within the (0 0 1) plane or any equivalent. No way in all three dimensions was established.", "with the guest never resting on a host atom's site": {"lowest such form over the lowest of all, eV": {"r²SCAN": 0.43, "PBEsol": 0.53, "RPBE": 0.34, "optB86b-vdW": 0.5}, "migration barrier from that form, eV": {"r²SCAN": 0.28, "PBEsol": 0.25, "RPBE": 0.23, "optB86b-vdW": 0.24}}, "agreement": "r²SCAN, PBEsol, RPBE and optB86b-vdW put the migration barrier from 0.56 to 0.72 eV, a spread of 25% of r²SCAN's value."}, "rates": {"about": "Each is log₁₀ of a rate in s⁻¹, as ν exp(−E/kT) with that functional's energy. ν is 2 THz, the frequency in a sine-shaped well of the limiting hop's r²SCAN height, length and mass. That leaves out the entropy and the number of equivalent hops, which can add two or more decades, and an error of 0.1 eV is 0.75 decades at 400 °C.", "one interstitial's passages over the highest saddle": {"100 °C": {"r²SCAN": 3.8, "PBEsol": 2.6, "RPBE": 4.7, "optB86b-vdW": 3.1}, "400 °C": {"r²SCAN": 7.6, "PBEsol": 6.9, "RPBE": 8.1, "optB86b-vdW": 7.2}, "800 °C": {"r²SCAN": 9.3, "PBEsol": 8.9, "RPBE": 9.7, "optB86b-vdW": 9.1}}}, "the lowest form, in r²SCAN": {"form": "The guest is on a site of Ti, 0.06 Å from its centre. An atom of Ti (2.8 Å from the guest) lies off the sites, 2.17 Å from an atom of Ti.", "guest's nearest atoms' distances, Å": {"Ti": [2.83, 2.85, 2.9, 2.9, 2.91, 2.92, 2.92, 2.98, 2.98, 2.99, 2.99, 3.02, 3.02]}, "guest's moment, μB": 0.0, "relaxation volume, Å³": 16.2, "atoms around the guest (x y z from it, Å)": "Ti 1.47 0.85 -2.27; Ti -1.42 -0.82 -2.33; Ti 0.04 -1.67 2.37; Ti -1.43 0.86 2.37; Ti 1.50 0.87 2.33; Ti -1.49 -2.51 0.08; Ti -2.92 -0.03 0.08; Ti 2.98 -0.03 0.03; Ti 1.47 2.60 0.02; Ti 1.59 -2.52 0.11; Ti -1.39 2.65 0.11; Ti -1.41 1.37 -2.28; Ti 0.48 -1.91 -2.30"}, "the highest saddle, in r²SCAN": {"on a hop in which": "the guest moves 1.92 Å, an atom of Ti moves 1.66 Å and an atom of Ti moves 1.66 Å", "guest's nearest atoms' distances, Å": {"Ti": [2.52, 2.53, 2.62, 2.67, 2.68, 2.74, 3.17, 3.17, 3.19, 3.19]}, "guest's moment, μB": 0.0, "relaxation volume, Å³": 20.1, "atoms around the guest (x y z from it, Å)": "Ti 2.50 -0.35 0.02; Ti -2.50 -0.34 0.02; Ti 0.00 -2.62 0.02; Ti 0.00 1.15 -2.41; Ti 0.00 1.14 2.43; Ti 0.00 2.74 0.01; Ti 1.44 -1.61 -2.32; Ti -1.44 -1.61 -2.32; Ti 1.44 -1.61 2.35; Ti -1.44 -1.61 2.35"}, "path": {"about": "Energies here are r²SCAN's with the quicker settings, over form A, which is the lowest with the final ones. These hops can be repeated without end, and each round advances the guest by 2.94 Å along [1 1 0] on average.", "forms": {"A": {"energy, eV": 0.0, "form": "The guest is on a site of Ti, 0.06 Å from its centre. An atom of Ti (2.8 Å from the guest) lies off the sites, 2.17 Å from an atom of Ti."}, "B": {"energy, eV": 0.07, "form": "The guest is on a site of Ti, 0.59 Å from its centre. An atom of Ti (2.4 Å from the guest) lies off the sites, 2.15 Å from an atom of Ti."}}, "hops": [{"from": "A", "to": "B", "in which": "an atom of Ti moves 2.37 Å", "top, eV": 0.49}, {"from": "B", "to": "B", "in which": "the guest moves 1.92 Å, an atom of Ti moves 1.66 Å and an atom of Ti moves 1.66 Å", "top, eV": 0.61}, {"from": "B", "to": "A", "in which": "an atom of Ti moves 2.37 Å", "top, eV": 0.49}, {"from": "A", "to": "A", "in which": "an atom of Ti moves 1.5 Å and an atom of Ti moves 1.5 Å", "top, eV": 0.35}]}, "run_times": ["r²SCAN relaxation of the perfect supercell, in our DFT code (96 atoms): 96 s on 16 vCPUs (AMD EPYC).", "r²SCAN single points at the full cutoff, on the fine mesh with a search for lower electronic states, and on the coarse mesh, in our DFT code, 11 runs (96 to 97 atoms): 703 to 6,390 s each on 16 vCPUs (AMD EPYC, Intel Xeon).", "single points in PBEsol, RPBE, optB86b-vdW, in our DFT code, 2 runs (96 to 97 atoms): 159 to 6,963 s each on 8 vCPUs (AMD EPYC).", "relaxations of a reference crystal or molecule in each functional, in our DFT code, 4 runs (1 to 2 atoms): 7 to 16 s each on 8 vCPUs (AMD EPYC, Intel Xeon).", "a search for forms and paths with the learned potential PET-OMat-S 1.0, which only proposes structures, 2 runs (97 atoms): 826 to 1,237 s each on 8 vCPUs (AMD EPYC).", "a stretch of the search for the lowest path, which is many r²SCAN relaxations and elastic bands, in our DFT code, 7 runs (97 atoms): 2 to 3,871 s each on 16 vCPUs (AMD EPYC, Intel Xeon)."]}